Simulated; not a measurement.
{"molecule": "TaClBr", "what": "The cross section and rate for the ionisation of bromochlorotantalum by electrons, with its polarisability, in the gas", "formula": "BrClTa", "about": "Each species is calculated as one molecule in vacuum, in its lowest form found. Molecules are chosen to fill series, and some have never been made.", "series": ["The ions of MClBr, in the gas", "The ions of TaClX, in the gas", "The ions of TaClₙBr, in the gas", "The ions of TaCl₂₋ₙBrₙ, in the gas", "The ions of TaClBrₙ, in the gas"], "method": {"structure": "The lowest form found of the neutral, a quartet, from starts that the learned potential OrbMol-v2 proposed. It was relaxed in ωB97X-D3(BJ), in PySCF.", "cross_section": "The binary-encounter-Bethe (BEB) model of Kim and Rudd (Phys. Rev. A 50, 3954), a formula with no fitted constant, on the binding and kinetic energies of Hartree–Fock orbitals from PySCF 2.15.1. Those are in def2-TZVP. The level with the largest share (100%) of the orbital that ωB97X-D3(BJ)'s ion lacks is moved to ωB97M-V's vertical ionisation energy, as is any that lies above that, and the others keep Hartree–Fock's energies, which are often too deep. The rates depend strongly on those levels, so they're rougher than the peak. It's the total over all the ions that a collision gives, but leaves out excitation followed by autoionisation. Orbitals of like energies are listed together. Atoms beyond Ne have that basis uncontracted, and SBKJC core potentials, after Huo and Kim (Chem. Phys. Lett. 319, 576). Ionisation from those cores is left out.", "on_G₀W₀'s_levels": "The same sum, on ωB97X-D3(BJ)'s orbitals in that basis, with their binding energies from PySCF's G₀W₀ (density-fitted, by analytic continuation), and with no level moved. Each estimates a band of the photoelectron spectrum, without spin–orbit coupling, though beyond about 20 eV a real band often breaks up into satellites. Levels that DFT puts deeper than 40 eV only keep DFT's energies, and are marked so. A level's make-up is Löwdin's, in the free atoms' orbitals. Each spin has levels of its own, which only roughly stand for the ion's multiplets.", "dipole_and_polarisability": "ωB97M-V without its VV10 term, in PySCF, with all electrons in x2c-TZVPPall and diffuse functions. The polarisability is the electronic part alone, from the dipole in small static fields."}, "checks_against_measurements": ["On 1 measured peak cross section of a transition metal's compound, BEB on Hartree–Fock's levels is off by 0.30 Å² (2.0%), but that is too few to judge. BEB on G₀W₀'s levels is off by 9.7%.", "The rates, and the cross sections away from the peak, aren't checked.", "On 23 measured first photoelectron bands of transition metals' compounds (mostly closed shells), G₀W₀ is off by a mean of 0.25 eV (2.6%) and at most 0.7 eV, which passes the limit of 5% that was set beforehand. Their deeper levels aren't checked.", "On 16 measured polarisabilities (of hydrides, halides, three metallocenes and OsO4), ωB97M-V is off by a mean of 0.31 Å³ (3.6%), which passes the limit of 6% that was set beforehand, as do its trends. It had no case like this one, so this counts as unchecked."], "doubts": ["Some of these results are doubtful; see the notes after them."], "vertical_ionisation_energy_eV": {"ωB97M-V": 8.0, "PBE0-D3(BJ)": 8.02, "r²SCAN-D4": 7.96, "B2GP-PLYP-D3(BJ)": 7.89, "CCSD(T)": 7.99}, "Hartree–Fock_orbitals_[binding_eV,kinetic_eV,electrons]": [[9.6, 23.5, 1], [9.7, 39.0, 2, "moved to the ionisation energy"], [11.8, 17.4, 4], [12.5, 22.7, 2], [13.0, 22.1, 4], [14.9, 23.8, 2], [27.8, 14.3, 2], [29.3, 15.4, 2], [47.2, 47.7, 2], [49.1, 45.8, 1], [51.4, 45.6, 3], [87.2, 36.1, 1], [89.6, 35.4, 1]], "BEB_cross_section_Å²": {"8 eV": 0.000302, "10 eV": 0.437, "12 eV": 1.05, "15 eV": 3.03, "20 eV": 6.25, "30 eV": 9.82, "50 eV": 12.2, "70 eV": 12.3, "100 eV": 11.6, "200 eV": 8.84, "500 eV": 5.03, "1000 eV": 3.01}, "its_peak": {"eV": 63, "Å²": 12.4}, "BEB_rate_coefficient_for_Maxwellian_electrons_m³_per_s": {"kT = 2 eV": {"value": 6.5e-16, "with_the_methods'_highest_and_lowest_ionisation_energies": [6.4e-16, 6.8e-16]}, "kT = 3 eV": {"value": 4.2e-15, "with_the_methods'_highest_and_lowest_ionisation_energies": [4.2e-15, 4.4e-15]}, "kT = 5 eV": {"value": 2.3e-14, "with_the_methods'_highest_and_lowest_ionisation_energies": [2.3e-14, 2.4e-14]}, "kT = 10 eV": {"value": 1e-13, "with_the_methods'_highest_and_lowest_ionisation_energies": [1e-13, 1e-13]}}, "on_G₀W₀'s_levels": {"G₀W₀_levels_[binding_eV,kinetic_eV,electrons,make-up]": [[8.0, 38.4, 2, "98% Ta 5d"], [9.0, 23.3, 1, "53% Ta 6s, 45% Ta 5d"], [11.4, 18.0, 4, "88% Br 4p"], [11.9, 23.2, 2, "64% Br 4p, 32% Cl 3p"], [12.5, 22.3, 4, "84% Cl 3p"], [14.0, 23.8, 2, "55% Cl 3p, 22% Br 4p"], [23.8, 14.7, 2, "86% Br 4s"], [24.9, 15.3, 2, "80% Cl 3s"], [43.9, 47.3, 2, "100% Ta 5p", "DFT's"], [45.9, 46.0, 4, "99% Ta 5p", "DFT's"], [79.6, 36.4, 2, "99% Ta 5s", "DFT's"]], "BEB_cross_section_Å²": {"10 eV": 0.51, "12 eV": 1.27, "15 eV": 3.62, "20 eV": 7.01, "30 eV": 10.8, "50 eV": 13.2, "70 eV": 13.4, "100 eV": 12.5, "200 eV": 9.47, "500 eV": 5.36, "1000 eV": 3.2}, "its_peak": {"eV": 62, "Å²": 13.4}, "BEB_rate_coefficient_for_Maxwellian_electrons_m³_per_s": {"kT = 2 eV": 7.5e-16, "kT = 3 eV": 4.9e-15, "kT = 5 eV": 2.7e-14, "kT = 10 eV": 1.2e-13}, "agreement": "Its first level, at 8.02 eV, is 2% below ωB97M-V's vertical ionisation energy without its spin–orbit shift. Its peak is 9% above that on Hartree–Fock's levels, and its rate at kT = 3 eV is 16% above theirs."}, "in_ωB97M-V": {"dipole_moment_D": 0.04, "mean_polarisability_Å³": 12.2}, "atoms_in_ωB97X-D3(BJ)_Å": "Ta 0.000 0.000 0.000; Cl 2.158 -0.158 0.758; Br -2.295 0.120 -0.815", "notes_on_the_results": {"doubts": ["The methods disagree on the spin of TaClBr: the doublet is lower in ωB97M-V, by up to 0.02 eV. The relaxed TaClBr is taken as the quartet in every method."]}, "run_times": ["ωB97X-D3(BJ) relaxations of a neutral species, with its vibrations, and its single points in four functionals and with spin–orbit coupling, and its ions at that structure, its Hartree–Fock orbitals and its dipole in small fields, in PySCF (3 atoms): 575 s on 4 vCPUs (Intel Xeon).", "ωB97X-D3(BJ) single points of a neutral and its cation, with the neutral's Hartree–Fock orbitals and G0W0 levels, in PySCF (3 atoms): 65 s on 4 vCPUs (Intel Xeon)."]}